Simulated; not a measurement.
{"formula": "KBC9N3F5", "space_group": "P2_1/c", "property": "electric field gradients and quadrupole couplings", "method": {"name": "r²SCAN", "program": "dft", "known_error": "In our tests on 74 crystals, 83 quadrupole couplings of various elements lay typically 10% from the measured ones, and within 25% four times in five, though small ones can be far off."}, "notes": ["The gradients are for atoms at rest. Vzz is the tensor's principal value of largest size. A coupling is the size of eQVzz/h, for the isotope's tabulated quadrupole moment Q (Stone, IAEA, INDC(NDS)-0833, 2021). A site's number counts its element's sites in the structure's order.", "The remaining notes are on the crystal's structure and ground state.", "The gap in r²SCAN is typically 20 to 30% too narrow, by our tests."], "values": {"sites": {"K": {"Vzz_1e21_V_per_m2": 0.89, "asymmetry": 0.22, "isotope": "39K", "quadrupole_coupling_size_MHz": 1.3, "highest_NQR_line_MHz": 0.655}, "B": {"Vzz_1e21_V_per_m2": -0.62, "asymmetry": 0.07, "Vzz_axis": "towards a neighbouring C", "isotope": "11B", "quadrupole_coupling_size_MHz": 0.612, "highest_NQR_line_MHz": 0.306}, "C1": {"Vzz_1e21_V_per_m2": -5.18, "asymmetry": 0.06}, "C2": {"Vzz_1e21_V_per_m2": -5.11, "asymmetry": 0.07}, "C3": {"Vzz_1e21_V_per_m2": -5.12, "asymmetry": 0.07}, "C4": {"Vzz_1e21_V_per_m2": 1.62, "asymmetry": 0.68}, "C5": {"Vzz_1e21_V_per_m2": 4.03, "asymmetry": 0.69}, "C6": {"Vzz_1e21_V_per_m2": 3.93, "asymmetry": 0.7}, "C7": {"Vzz_1e21_V_per_m2": 4.25, "asymmetry": 0.53}, "C8": {"Vzz_1e21_V_per_m2": 4.32, "asymmetry": 0.36}, "C9": {"Vzz_1e21_V_per_m2": 4.26, "asymmetry": 0.38}, "N1": {"Vzz_1e21_V_per_m2": -8.38, "asymmetry": 0.02, "isotope": "14N", "quadrupole_coupling_size_MHz": 4.14, "highest_NQR_line_MHz": 3.13}, "N2": {"Vzz_1e21_V_per_m2": -8.43, "asymmetry": 0.05, "isotope": "14N", "quadrupole_coupling_size_MHz": 4.17, "highest_NQR_line_MHz": 3.17}, "N3": {"Vzz_1e21_V_per_m2": -8.45, "asymmetry": 0.02, "isotope": "14N", "quadrupole_coupling_size_MHz": 4.18, "highest_NQR_line_MHz": 3.16}, "F1": {"Vzz_1e21_V_per_m2": 29.1, "asymmetry": 0.14}, "F2": {"Vzz_1e21_V_per_m2": 28.1, "asymmetry": 0.16}, "F3": {"Vzz_1e21_V_per_m2": 28.3, "asymmetry": 0.17}, "F4": {"Vzz_1e21_V_per_m2": 29.0, "asymmetry": 0.13}, "F5": {"Vzz_1e21_V_per_m2": 29.2, "asymmetry": 0.13}}}, "structure": {"cell": {"a": 11.896, "b": 12.887, "c": 7.586, "beta": 104.49}, "sites": [["K", "4e", 0.0702, 0.1613, 0.0228], ["B", "4e", 0.2012, 0.5491, 0.0796], ["C", "4e", 0.1192, 0.6269, 0.1529], ["C", "4e", 0.1525, 0.543, 0.8649], ["C", "4e", 0.1812, 0.0633, 0.6544], ["C", "4e", 0.3357, 0.5847, 0.1508], ["C", "4e", 0.3833, 0.5947, 0.3371], ["C", "4e", 0.4108, 0.6044, 0.0409], ["C", "4e", 0.4296, 0.1387, 0.2023], ["C", "4e", 0.4733, 0.1302, 0.3887], ["C", "4e", 0.498, 0.622, 0.4123], ["N", "4e", 0.0596, 0.6825, 0.2072], ["N", "4e", 0.11, 0.5349, 0.7112], ["N", "4e", 0.1635, 0.1446, 0.7053], ["F", "4e", 0.3184, 0.1625, 0.1338], ["F", "4e", 0.3171, 0.5754, 0.4528], ["F", "4e", 0.3744, 0.5977, 0.8595], ["F", "4e", 0.4033, 0.1462, 0.4986], ["F", "4e", 0.4605, 0.1305, 0.908]], "relaxed_in": "r²SCAN", "starting_structure": "a measured one from the Crystallography Open Database"}, "ground_state": {"method": "r²SCAN", "program": "dft", "energy_above_hull_meV_per_atom": 623, "magnetic_order": "none"}, "notes_on_the_results": {"notes": ["Among the atoms of B, Vzz lies along 2 different directions.", "By Löwdin's projections, B's p orbital along the axis of Vzz holds 0.81 electrons, and the two across it 0.78 each on average. These counts move charge from anions to cations, so they compare only between sites with like neighbours, and to about 0.03 electron. In our tests an imbalance of under 0.2 electron followed the gradient poorly."]}, "run_times": {"this_property": ["r²SCAN single point with electric field gradients (76 atoms, 45 k-points): 41 s on 16 vCPUs (AMD EPYC).", "r²SCAN single point (76 atoms, 45 k-points): 68 s on 16 vCPUs (AMD EPYC).", "Together these used 29 vCPU-minutes."]}}